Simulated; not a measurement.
{"formula": "RaPb2I6", "space_group": "C2/m", "property": "relaxed structure and formation energy", "method": {"name": "r²SCAN+rVV10", "program": "dft", "known_error": "On layered crystals in our tests, it missed measured formation enthalpies by 0.08 eV per atom and volumes by 1.9% on average."}, "notes": ["A learned potential took the relaxation's first steps, and DFT finished it. No distortion of lower symmetry was looked for, except any that an order of spins or orbitals brings, so the crystal may be unstable against one.", "The values with spin–orbit coupling rest on a further run, with no atom moved. All the others leave it out. In our tests on four compounds of Pb, formation energies lay 0.12 eV per atom below measured enthalpies on average without the coupling, and 0.03 below with it.", "The hull is built from a list of measured and predicted phases of these elements, in the same method. Most of those were relaxed by a learned potential and then loosely by DFT, which in a few left the potential's cell as it was.", "Without spin–orbit coupling, which lowers free atoms of Tl, Pb, Bi and Po, the cohesive energy is too high.", "A label such as I1 counts that element's sites, in the structure's order.", "The formation energy is relative to bcc Ra, fcc Pb and solid I₂.", "Our list of phases has no other structure of this formula, so none was compared.", "Nearly all the compounds of Ra from which the hull is built are copies of like elements' compounds, so a missing competing phase is likelier than usual.", "Radium has no stable isotope, so this crystal is radioactive.", "Without spin–orbit coupling, the gap in r²SCAN+rVV10 of a halide of Tl or Pb is typically about 10% too narrow.", "With spin–orbit coupling a gap in r²SCAN+rVV10 is usually too narrow, so it needn't be nearer the real one than the gap without."], "structure": {"cell": {"a": 19.341, "b": 4.804, "c": 9.056, "beta": 95.49}, "sites": [["Ra", "2a", 0, 0, 0], ["Pb", "4i", 0.3303, 0, 0.6513], ["I", "4i", 0.1629, 0, 0.5934], ["I", "4i", 0.181, 0, 0.1096], ["I", "4i", 0.497, 0, 0.721]], "relaxed_in": "r²SCAN+rVV10", "before_relaxation": {"source": "a guess, made by putting other elements into another crystal's structure, with its cell estimated from like compounds, by learned potentials and a fit to DFT's volumes", "space_group": "C2/m", "cell": {"a": 20.082, "b": 4.775, "c": 9.294, "beta": 99.65}, "sites": [["Ra", "2a", 0, 0, 0], ["Pb", "4i", 0.3297, 0, 0.657], ["I", "4i", 0.1671, 0, 0.5827], ["I", "4i", 0.178, 0, 0.1061], ["I", "4i", 0.4946, 0, 0.722]]}}, "values": {"formation_energy_eV_per_atom": -1.117, "energy_above_hull_meV_per_atom": 59, "cohesive_energy_eV_per_atom": 2.96, "band_gap_eV": 2.88, "gap_is_direct": false, "least_direct_gap_eV": 3.0, "density_g_per_cm3": 5.56, "volume_Å3_per_atom": 46.54, "magnetic_order": "none", "formation_energy_with_spin_orbit_eV_per_atom": -1.053, "band_gap_with_spin_orbit_eV": 2.23, "least_direct_gap_with_spin_orbit_eV": 2.29, "dimensions_of_bonding": 2, "is_polar": false, "nearest_neighbours_Å": {"Pb–I": 3.23, "Ra–I": 3.48}, "neighbours": {"Ra": "6 I (4 at 3.48 and 2 at 3.55 Å) [RaI₆ octahedron, angles 81 to 99°]", "Pb": "6 I (2 at 3.23, 2 at 3.26 and 2 at 3.28 Å) [PbI₆ octahedron, angles 85 to 95°]", "I1": "3 Pb (1 at 3.23 and 2 at 3.28 Å)", "I2": "2 Pb at 3.26 Å and 1 Ra at 3.55 Å", "I3": "1 Pb at 3.23 Å and 2 Ra at 3.48 Å"}, "lowest_mixture_of_other_formulas": [{"formula": "PbI2", "space_group": "P6_3mc", "share_of_atoms": 0.667, "formation_energy_eV_per_atom": -0.732, "structure_is_from": "the Materials Project"}, {"formula": "RaI2", "space_group": "Pnma", "share_of_atoms": 0.333, "formation_energy_eV_per_atom": -2.064, "structure_is_by_analogy": true}], "energy_above_that_mixture_meV_per_atom": 59}, "notes_on_the_results": {"notes": ["Through its 6 I, Ra shares edges with 2 Ra and 4 Pb. Through its 6 I, Pb shares edges with 2 Ra and 4 Pb.", "The strongest bonds, judged by their lengths, form layers, and the shortest contact between those is I–I at 4.02 Å.", "The relaxed crystal is itself among the listed phases, one built by analogy with a form of BaPb₂I₆.", "No moments survive from a start with parallel spins.", "The band gap is indirect, from a point near k = (1, 0.29, −0.5) to the zone-boundary point k = (0, 0, 0.5). The least direct gap lies at the zone-boundary point k = (1, 0, −0.5). Here k is in the reciprocal axes of the conventional cell."]}, "run_times": {"relaxation_and_ground_state": ["The learned potential PET-MAD, first guess at the structure, which DFT may not use (9 atoms): 18 s on 4 vCPUs (Intel Xeon).", "r²SCAN+rVV10 single point, 2 runs (9 atoms): 76 s (16 k-points) and 3.0 min (25 k-points, spin-polarised) on 4 vCPUs (Intel Xeon).", "r²SCAN+rVV10 relaxation, 2 runs (9 atoms): 53 s (96 k-points, 2 steps) and 69 s (25 k-points, 10 steps) on 16 vCPUs.", "r²SCAN+rVV10 single point with band energies, 2 runs (9 atoms, 25 k-points): 28 s (bands at 71 k-points) and 29 s (bands at 80 k-points) on 16 vCPUs (Intel Xeon).", "r²SCAN+rVV10+SOC single point with band energies, 2 runs (9 atoms, 16 k-points): 86 s (bands at 11 k-points) and 24 min (with a search for the band edges over many further k-points) on 16 vCPUs (Intel Xeon).", "Together these used 7.8 vCPU-hours."]}}